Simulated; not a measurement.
{"formula": "SrHI3O9", "space_group": "P2_1/c", "property": "relaxed structure and ground state", "method": {"name": "PBE", "program": "VASP 6.6.1", "in_general": "The crystal is relaxed with density functional theory in VASP, a plane-wave PAW code, using PBE, a GGA functional, with spin. DFT starts from a learned potential's guess (PET-MAD or PET-OMat) where that lies near the starting structure, and from the starting structure too where the guess goes far. A few collinear magnetic orders are tried wherever a moment survives, and the relaxation keeps the starting symmetry unless such an order lowers it. All this is at 0 K, for perfectly ordered crystals, without zero-point energy, spin–orbit coupling, a Hubbard U or long-range dispersion forces. VASP gives the energies, forces and stresses, and our own optimiser moves the atoms and the cell, with the stress corrected for the finite cutoff."}, "structure": {"cell": {"a": 7.231, "b": 16.593, "c": 7.533, "beta": 92.26}, "sites": [["Sr", "4e", 0.2303, 0.0469, 0.3655], ["H", "4e", 0.0644, 0.6312, 0.8326], ["I", "4e", 0.1455, 0.232, 0.027], ["I", "4e", 0.2709, 0.5226, 0.3717], ["I", "4e", 0.3872, 0.6839, 0.8825], ["O", "4e", 0.1213, 0.5113, 0.1715], ["O", "4e", 0.1281, 0.1862, 0.2497], ["O", "4e", 0.1409, 0.1633, 0.6058], ["O", "4e", 0.1787, 0.0545, 0.0157], ["O", "4e", 0.1875, 0.6103, 0.7919], ["O", "4e", 0.2297, 0.7484, 0.4897], ["O", "4e", 0.3999, 0.2234, 0.0058], ["O", "4e", 0.4592, 0.6155, 0.0599], ["O", "4e", 0.4829, 0.0257, 0.8]], "relaxed_in": "PBE", "starting_structure": "a calculated one from the Open Quantum Materials Database", "before_relaxation": {"space_group": "P2_1/c", "cell": {"a": 6.987, "b": 15.782, "c": 7.273, "beta": 93.35}, "sites": [["Sr", "4e", 0.2431, 0.0421, 0.3818], ["H", "4e", 0.044, 0.6308, 0.8079], ["I", "4e", 0.1469, 0.2299, 0.0326], ["I", "4e", 0.2676, 0.5269, 0.3857], ["I", "4e", 0.3812, 0.6879, 0.8569], ["O", "4e", 0.1152, 0.5178, 0.1747], ["O", "4e", 0.1366, 0.1853, 0.27], ["O", "4e", 0.1562, 0.1611, 0.6247], ["O", "4e", 0.1704, 0.0576, 0.0233], ["O", "4e", 0.1725, 0.6124, 0.7589], ["O", "4e", 0.215, 0.7399, 0.4627], ["O", "4e", 0.4126, 0.218, 0.0163], ["O", "4e", 0.4408, 0.6156, 0.046], ["O", "4e", 0.4823, 0.0265, 0.8063]]}}, "values": {"volume_Å3_per_atom": 16.13, "density_g_per_cm3": 4.51, "formation_energy_eV_per_atom": -0.858, "band_gap_eV": 3.21, "least_direct_gap_eV": 3.21, "magnetic_order": "none"}, "notes_on_the_results": {"notes": ["Relaxed SrHI₃O₉: space group P2_1/c, 56 atoms in the primitive cell, 16.13 Å³ per atom, 4.51 g/cm³", "Neighbours: Sr has 8 O at 2.56 to 2.74 Å [1 more O at 3.46 Å]. H has 1 O at 1.01 Å, and faces 1 O at 1.66 Å (O–H···O 178°). I1 has 4 O (3 at 1.84 to 1.86 and 1 at 2.49 Å) [IO₃ trigonal pyramid]. I2 has 3 O (1 at 1.82 and 2 at 1.83 Å) [IO₃ trigonal pyramid]. I3 has 4 O (2 at 1.81, 1 at 1.99 and 1 at 2.31 Å). O1 has 1 I at 1.83 Å and 2 Sr at 2.61 and 2.65 Å. O2 has 2 I at 1.85 and 2.49 Å and 1 Sr at 2.57 Å. O3 has 1 H at 1.66 Å on another atom, 1 I at 1.84 Å and 1 Sr at 2.74 Å. O4, O8 and O9 have 1 I at 1.81 to 1.83 Å and 1 Sr at 2.56 to 2.74 Å. O5 has 1 H at 1.01 Å, 1 I at 1.99 Å and 1 Sr at 2.68 Å. O6 has 1 I at 1.81 Å. O7 has 2 I at 1.86 and 2.31 Å (124° apart).", "Formation energy: −0.858 eV per atom, from fcc Sr (space group Fm-3m), H₂ molecules, solid I₂ (space group Cmce) and O₂ molecules.", "Magnetism: no moments survive from a start with parallel spins.", "Band gap (PBE): 3.21 eV, direct, at the zone-boundary point k = (0.5, 0, 0). Here k is in the reciprocal axes of the conventional cell."]}, "run_times": {"this_calculation": ["The learned potential PET-MAD, first guess at the structure, which DFT may not use (56 atoms): 27 s on 4 vCPUs (AMD EPYC).", "VASP, PBE single point, 2 runs (56 atoms): 6.4 min (8 k-points, spin-polarised, light settings) and 11 min (24 k-points) on 32 vCPUs (AMD EPYC).", "The learned potential PET-OMat, finite-difference Hessian to precondition DFT's relaxation (56 atoms): 29 s on 4 vCPUs (AMD EPYC).", "VASP, PBE relaxation (56 atoms, 8 k-points, 8 steps): 43 min on 32 vCPUs (AMD EPYC).", "VASP, PBE single point with band energies (56 atoms, 12 k-points, bands at 137 k-points): 64 min on 32 vCPUs (AMD EPYC).", "Together these used 66 vCPU-hours."]}}